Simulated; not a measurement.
{"formula": "BaNdInO4", "space_group": "P2_1/c", "property": "surface energy and band edges", "of": {"face": "(1 0 0)", "termination": "O, with Ba at 1.18 Å beneath it as cut"}, "method": {"name": "r²SCAN on a slab, with HSE06 for the band edges that are marked so", "program": "our DFT code", "known_error": "In our tests on ten faces, ionisation energies were on average 0.4 eV off in HSE06 and 0.8 in r²SCAN, and up to 1.1 and 1.7 too low (MgO), and seven faces' affinities 0.3 and 0.4 eV off on average, and up to 0.9 and 1.2; the surface energy is untested."}, "notes": ["The band edges are the crystal's own, and leave out the face's states in the gap.", "The cut breaks 23.8 Ba–O (2.79 to 3.20 Å) and 7.9 In–O (2.15 Å) bonds per nm², for the two new faces together.", "The band edges leave out the 4f levels of Nd, which may really lie in the gap and set the ionisation energy or the affinity.", "The slab is bare and stoichiometric. A learned potential (PET-OMat) chose its cut and starting positions, from which r²SCAN relaxed it, with its middle held. A reconstruction may have been missed.", "The remaining notes are on the crystal's structure and ground state.", "Nd is calculated as trivalent, with its 4f electrons held in the core, so their moment and levels are left out. Its PAW file is pslibrary's, regenerated with an added f projector that was set by agreement with VASP.", "The gap in r²SCAN is usually too narrow, but the 4f levels that are left out, above all Pr's and Tb's, can really lie inside a wide gap, and make the real one narrower still."], "values": {"surface_energy_J_per_m2": 1.2, "ionisation_energy_eV": 6.24, "electron_affinity_eV": 2.87, "ionisation_energy_hse06_eV": 6.84, "electron_affinity_hse06_eV": 2.66, "gap_at_face_eV": 2.37, "filled_surface_states_above_valence_top_eV": 0.56, "empty_surface_states_below_conduction_bottom_eV": 0.45, "tensile_surface_stress_averaged_over_directions_N_per_m": -0.4, "outer_atoms_move_out_from_slab_middle_A": {"O": -0.3}}, "structure": {"cell": {"a": 9.132, "b": 6.081, "c": 8.291, "beta": 103.38}, "sites": [["Ba", "4e", 0.1465, 0.2486, 0.0288], ["Nd", "4e", 0.4525, 0.7475, 0.6068], ["In", "4e", 0.1678, 0.7443, 0.2938], ["O", "4e", 0.0141, 0.0137, 0.2273], ["O", "4e", 0.1819, 0.6928, 0.0475], ["O", "4e", 0.3492, 0.0075, 0.8753], ["O", "4e", 0.3865, 0.5471, 0.831]], "relaxed_in": "r²SCAN", "starting_structure": "a measured one from the Crystallography Open Database", "slab": {"atoms": 84, "thickness_A": 26.7, "surface_cell": {"a": 6.08, "b": 8.29, "gamma": 90.0}}}, "ground_state": {"method": "r²SCAN", "program": "our DFT code", "energy_above_hull_meV_per_atom": 0, "magnetic_order_without_4f_moments": "none"}, "run_times": {"this_property": ["The learned potential PET-OMat, first guess at the structure, which DFT may not use (28 atoms): 9 s on 4 vCPUs (Intel Xeon).", "The learned potential PET-OMat, screening and relaxations of candidate slabs, 5 runs: from 76 s (at most 128 atoms, 1 face) to 7.4 min (at most 128 atoms, 14 faces) on 16 vCPUs, summing to 16 min.", "Our DFT code, r²SCAN relaxation in a fixed cell, 7 runs (6 k-points, cell with vacuum): from 19 s (56 atoms, 8 steps) to 64 s (56 atoms, 9 steps) on 16 vCPUs, summing to 5.3 min.", "Our DFT code, r²SCAN single point, 8 runs (cell with vacuum): from 13 s (56 atoms, 4 k-points) to 2.2 min (84 atoms, 8 k-points) on 16 vCPUs, summing to 7.3 min.", "Our DFT code, r²SCAN single point, 5 runs: from 15 s (28 atoms, 36 k-points) to 4.7 min (56 atoms, 4 k-points, cell with vacuum) on 4 vCPUs (Intel Xeon), summing to 11 min.", "Our DFT code, r²SCAN single point with band energies, 3 runs (84 atoms, cell with vacuum): from 55 s (8 k-points, bands at 17 k-points) to 2.5 min (12 k-points, bands at 14 k-points) on 16 vCPUs, summing to 5.9 min.", "Our DFT code, r²SCAN single point with band energies, 2 runs (28 atoms, bands at 1 k-point): 28 s (12 k-points) and 31 s (18 k-points) on 4 vCPUs (Intel Xeon).", "Our DFT code, HSE06 single point with band energies (28 atoms, 12 k-points, bands at 2 k-points): 2.7 min on 16 vCPUs (Intel Xeon).", "Our DFT code, HSE06 single point, 3 runs (56 atoms, 4 k-points, cell with vacuum): 1.7 to 2.4 h each on 16 vCPUs (Intel Xeon), summing to 6.0 h.", "Together these used 107 vCPU-hours.", "These runs were for 4 cuts of its faces together."]}}